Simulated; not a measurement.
{"formula": "Tb2CBrCl", "space_group": "P3m1", "property": "relaxed structure and formation energy", "method": {"name": "r²SCAN+rVV10", "program": "our DFT code", "known_error": "On layered crystals in our tests, it missed measured formation enthalpies by 0.08 eV per atom and volumes by 1.9% on average. Its competing phases and elements may have used any of our builds. Put on one zero, their energies agreed within 0.13 meV per atom in nine of ten, but about one magnetic run in fifty ended in another state."}, "notes": ["A learned potential took the relaxation's first steps, and DFT finished it. No distortion of lower symmetry was looked for, except any that an order of spins or orbitals brings, so the crystal may be unstable against one.", "The hull is built from a list of measured and predicted phases of these elements, in the same method. Most of those were relaxed by a learned potential and then loosely by DFT, which in a few left the potential's cell as it was.", "A label such as Tb1 counts that element's sites, in the structure's order.", "Our list of phases has no other structure of this formula, so none was compared.", "Tb is calculated as trivalent, with its 4f electrons held in the core, so their moment and levels are left out. Its PAW file is pslibrary's, regenerated with an added f projector that was set by agreement with VASP.", "Holding 4f in the core leaves false steps in formation energy from one lanthanide to the next. The energy above the hull mostly cancels these steps. A frozen 4f shell overstates the lanthanides' contraction. In our r²SCAN tests against measured cells, insulators' volumes were typically 2% too large with Pr or Nd and 1 to 2% too small with Dy to Tm, against 0.5% too large with Y, La or Lu."], "caution": "Some of these results are doubtful; see the notes after them.", "structure": {"cell": {"a": 3.737, "c": 9.464}, "sites": [["Tb", "1a", 0, 0, 0], ["Tb", "1b", "1/3", "2/3", 0.2849], ["C", "1c", "2/3", "1/3", 0.1428], ["Br", "1a", 0, 0, 0.4893], ["Cl", "1b", "1/3", "2/3", 0.8176]], "relaxed_in": "r²SCAN+rVV10", "before_relaxation": {"source": "a calculated one from the Open Quantum Materials Database", "space_group": "P3m1", "cell": {"a": 3.76, "c": 10.207}, "sites": [["Tb", "1a", 0, 0, 0], ["Tb", "1b", "1/3", "2/3", 0.2658], ["C", "1c", "2/3", "1/3", 0.1331], ["Br", "1a", 0, 0, 0.4567], ["Cl", "1b", "1/3", "2/3", 0.8297]]}}, "values": {"formation_energy_eV_per_atom": -1.705, "energy_above_hull_meV_per_atom": 1, "band_gap_eV": 1.0, "gap_is_direct": false, "least_direct_gap_eV": 1.02, "density_g_per_cm3": 6.46, "volume_Å3_per_atom": 22.9, "magnetic_order_without_4f_moments": "none", "dimensions_of_bonding": 2, "is_polar": true, "nearest_neighbours_Å": {"Tb–C": 2.54, "Tb–Cl": 2.76, "Tb–Br": 2.9}, "neighbours": {"Tb1": "3 C at 2.55 Å and 3 Cl at 2.76 Å [TbC₃Cl₃ octahedron, angles 85 to 94°]", "Tb2": "3 C at 2.54 Å and 3 Br at 2.90 Å [TbC₃Br₃ octahedron, angles 80 to 95°]", "C": "6 Tb (3 at 2.54 and 3 at 2.55 Å)", "Br": "3 Tb at 2.90 Å", "Cl": "3 Tb at 2.76 Å"}, "shortest_distances_of_other_pairs_Å": {"Tb–Tb": 3.45}, "lowest_mixture_of_other_formulas": [{"formula": "Tb2CBr2", "space_group": "P-3m1", "share_of_atoms": 0.5, "formation_energy_eV_per_atom": -1.551, "structure_is_from": "OQMD"}, {"formula": "Tb2CCl2", "space_group": "R-3m", "share_of_atoms": 0.5, "formation_energy_eV_per_atom": -1.862, "structure_is_by_analogy": true}], "energy_above_that_mixture_meV_per_atom": 1}, "notes_on_the_results": {"notes": ["Through its 3 C and 3 Cl, Tb1 shares edges with 9 Tb, and corners with 3 Tb (Tb–C–Tb 180°). Through its 3 C and 3 Br, Tb2 shares edges with 9 Tb, and corners with 3 Tb (Tb–C–Tb 180°).", "The strongest bonds, judged by their lengths, form layers, and the shortest contact between those is Br–Cl at 3.78 Å.", "The formation energy is relative to hcp Tb (taken without spin, though weak 5d moments would lower that metal by about 20 meV per atom in r²SCAN with 4f frozen), graphite, solid Br₂ and Cl₂ molecules.", "No moments survive from a start with parallel spins.", "The band gap is indirect, from L to M. The least direct gap lies at M.", "At its size, the gap in r²SCAN+rVV10 is typically 20 to 40% too narrow, by our tests, and can be under half the real one."]}, "run_times": {"relaxation_and_ground_state": ["The learned potential PET-OMat, first guess at the structure, which DFT may not use (5 atoms): 14 s on 4 vCPUs (Intel Xeon).", "Our DFT code, r²SCAN+rVV10 single point (5 atoms, 72 k-points, spin-polarised): 14 s on 4 vCPUs (Intel Xeon).", "Our DFT code, r²SCAN+rVV10 relaxation, 3 runs (5 atoms): from 12 s (72 k-points, 2 steps) to 26 s (400 k-points, 5 steps) on 4 vCPUs (Intel Xeon), summing to 56 s.", "Our DFT code, r²SCAN+rVV10 single point with band energies, 3 runs (5 atoms, 72 k-points): from 11 s (bands at 15 k-points) to 16 s (bands at 99 k-points) on 4 vCPUs (Intel Xeon), summing to 39 s.", "Together these used 8.2 vCPU-minutes."]}}